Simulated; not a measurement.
{"formula": "AgInSeS", "space_group": "I2_12_12_1", "property": "relaxed structure and formation energy", "method": {"name": "r²SCAN+rVV10", "program": "dft", "known_error": "On compounds with a large volume per atom in our tests, it missed measured formation enthalpies by 0.06 eV per atom and volumes by 1.7% on average. Its competing phases and elements may have used any of our builds. Put on one zero, their energies agreed within 0.13 meV per atom in nine of ten, but about one magnetic run in fifty ended in another state."}, "notes": ["The hull is built from a list of measured and predicted phases of these elements, in the same method. Most of those were relaxed by a learned potential and then loosely by DFT, which in a few left the potential's cell as it was.", "In our tests the cohesive energies of 22 transition metals missed by 0.4 eV per atom on average, and a compound carries its elements' errors in proportion.", "The formation energy is relative to fcc Ag, fcc In, trigonal Se and orthorhombic S₈.", "Our list of phases has no other structure of this formula, so none was compared.", "The relaxed crystal is itself among the listed phases, one from the Materials Project.", "r²SCAN+rVV10 puts Cu's and Ag's filled d levels too high, so such a compound's gap is typically 0.6 to 1.1 eV too narrow, and can close."], "caution": "Some of these results are doubtful; see the notes after them.", "values": {"formation_energy_eV_per_atom": -0.525, "energy_above_hull_meV_per_atom": 5, "cohesive_energy_eV_per_atom": 3.42, "band_gap_eV": 0.61, "gap_is_direct": true, "least_direct_gap_eV": 0.61, "density_g_per_cm3": 5.37, "volume_Å3_per_atom": 25.78, "magnetic_order": "none", "dimensions_of_bonding": 3, "is_polar": false, "nearest_neighbours_Å": {"In–S": 2.49, "Ag–S": 2.52, "In–Se": 2.58}, "neighbours": {"Ag": "2 S at 2.52 Å and 2 Se at 2.67 Å [AgS₂Se₂ tetrahedron, angles 103 to 122°]", "In": "2 S at 2.49 Å and 2 Se at 2.58 Å [InS₂Se₂ tetrahedron]", "Se": "2 In at 2.58 Å and 2 Ag at 2.67 Å", "S": "2 In at 2.49 Å and 2 Ag at 2.52 Å"}, "shortest_distances_of_other_pairs_Å": {"Ag–Ag": 3.82}, "lowest_mixture_of_other_formulas": [{"formula": "AgIn5S8", "space_group": "F-43m", "share_of_atoms": 0.438, "formation_energy_eV_per_atom": -0.731, "structure_is_from": "the Materials Project"}, {"formula": "AgInSe2", "space_group": "I-42d", "share_of_atoms": 0.375, "formation_energy_eV_per_atom": -0.499, "structure_is_from": "the Materials Project"}, {"formula": "Ag2Se", "space_group": "P2_12_12_1", "share_of_atoms": 0.188, "formation_energy_eV_per_atom": -0.125, "structure_is_from": "the Materials Project"}], "energy_above_that_mixture_meV_per_atom": 5}, "structure": {"cell": {"a": 5.875, "b": 6.081, "c": 11.544}, "sites": [["Ag", "4c", 0, 0.25, 0.1054], ["In", "4c", 0, 0.25, 0.6253], ["Se", "4a", 0.757, 0, 0.25], ["S", "4b", 0.25, 0.9792, 0]], "relaxed_in": "r²SCAN+rVV10", "before_relaxation": {"source": "a calculated one from the Materials Project", "space_group": "I2_12_12_1", "cell": {"a": 6.062, "b": 6.091, "c": 11.813}, "sites": [["Ag", "4c", 0, 0.25, 0.1168], ["In", "4c", 0, 0.25, 0.6197], ["Se", "4a", 0.7465, 0, 0.25], ["S", "4b", 0.25, 0.9872, 0]]}}, "notes_on_the_results": {"notes": ["DFT reaches this structure both by itself and after a learned potential has taken the relaxation's first steps. No distortion of lower symmetry was looked for, except any that an order of spins or orbitals brings, so the crystal may be unstable against one.", "With a gap as narrow as this crystal's, r²SCAN+rVV10 can put the wrong valley lowest, as it does in Ge.", "Through its 2 Se and 2 S, Ag shares corners with 4 Ag (Ag–S/Se–Ag 98 to 115°) and 8 In. Through its 2 Se and 2 S, In shares corners with 8 Ag and 4 In (In–S/Se–In 108 to 112°).", "No moments survive from a start with parallel spins.", "The band gap is direct, at Γ."]}, "run_times": {"relaxation_and_ground_state": ["r²SCAN+rVV10 single point, 5 runs (8 atoms): from 10 s to 23 s (both of those: 48 k-points, spin-polarised) on 4 vCPUs, summing to 79 s.", "r²SCAN+rVV10 relaxation, 2 runs (8 atoms): 31 s (48 k-points, 5 steps) and 37 s (96 k-points, 6 steps) on 4 vCPUs (Intel Xeon Platinum 8488C).", "r²SCAN+rVV10 single point with band energies, 2 runs (8 atoms, 128 k-points): 20 s (bands at 4 k-points) and 26 s (bands at 115 k-points) on 4 vCPUs (Intel Xeon).", "Together these used 13 vCPU-minutes."]}}